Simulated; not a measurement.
{"formula": "Sr2YMnO5", "space_group": "Cmc2_1", "property": "electric field gradients and quadrupole couplings", "method": {"name": "r²SCAN+U (U = 1.7 eV on Mn)", "program": "dft", "known_error": "In our tests on 74 crystals, none a known magnet or with a U, 83 quadrupole couplings lay typically 10% from the measured ones, but small ones can be far off, and in four salts with nearly degenerate d orbitals Fe's Mössbauer splittings were mostly 1.6 to 3 times too large."}, "notes": ["The gradients are for atoms at rest. Vzz is the tensor's principal value of largest size. A coupling is the size of eQVzz/h, for the isotope's tabulated quadrupole moment Q (Stone, IAEA, INDC(NDS)-0833, 2021). A site's number counts its element's sites in the structure's order.", "The gradients are those of the magnetic state, whose order, uneven filling of the orbitals or slight distortion can give a site a gradient or an asymmetry that the structure's symmetry forbids. Where it makes a site's atoms differ, the largest is given. An NQR line leaves out the hyperfine field of that order, which would split it.", "The remaining notes are on the crystal's structure and ground state.", "In our tests on oxides, the gap in r²SCAN with a U missed measured ones by 0.5 eV on average, and was about as often too wide as too narrow.", "r²SCAN+U can choose the wrong magnetic order, or give one to a crystal that really has none."], "caution": "The crystal's structure or ground state is in some doubt; see the notes after the results.", "values": {"sites": {"Sr1": {"Vzz_1e21_V_per_m2": -10.4, "asymmetry": 0.57, "isotope": "87Sr", "quadrupole_coupling_size_MHz": 76.7, "highest_NQR_line_MHz": 12.4}, "Sr2": {"Vzz_1e21_V_per_m2": 4.97, "asymmetry": 0.15, "isotope": "87Sr", "quadrupole_coupling_size_MHz": 36.7, "highest_NQR_line_MHz": 6.1}, "Y": {"Vzz_1e21_V_per_m2": 8.8, "asymmetry": 0.08}, "Mn": {"Vzz_1e21_V_per_m2": 8.45, "asymmetry": 0.06, "Vzz_axis": "towards a neighbouring O", "isotope": "55Mn", "quadrupole_coupling_size_MHz": 67.5, "highest_NQR_line_MHz": 20.2}, "O1": {"Vzz_1e21_V_per_m2": -5.36, "asymmetry": 0.67, "isotope": "17O", "quadrupole_coupling_size_MHz": 3.32, "highest_NQR_line_MHz": 0.928}, "O2": {"Vzz_1e21_V_per_m2": 1.37, "asymmetry": 0.79, "isotope": "17O", "quadrupole_coupling_size_MHz": 0.845, "highest_NQR_line_MHz": 0.231}, "O3": {"Vzz_1e21_V_per_m2": 5.55, "asymmetry": 0.05, "isotope": "17O", "quadrupole_coupling_size_MHz": 3.43, "highest_NQR_line_MHz": 1.03}, "O4": {"Vzz_1e21_V_per_m2": 4.4, "asymmetry": 0.45, "isotope": "17O", "quadrupole_coupling_size_MHz": 2.73, "highest_NQR_line_MHz": 0.788}, "O5": {"Vzz_1e21_V_per_m2": 5.32, "asymmetry": 0.49, "isotope": "17O", "quadrupole_coupling_size_MHz": 3.29, "highest_NQR_line_MHz": 0.947}}}, "structure": {"cell": {"a": 3.452, "b": 13.289, "c": 11.279}, "sites": [["Sr", "4a", 0, 0.0896, 0], ["Sr", "4a", 0, 0.149, 0.3767], ["Y", "4a", 0, 0.2107, 0.657], ["Mn", "4a", 0, 0.4782, 0.2365], ["O", "4a", 0, 0.0456, 0.6462], ["O", "4a", 0, 0.2726, 0.0252], ["O", "4a", 0, 0.3322, 0.2823], ["O", "4a", 0, 0.3789, 0.6951], ["O", "4a", 0, 0.4858, 0.9006]], "relaxed_in": "r²SCAN+U (U = 1.7 eV on Mn)", "starting_structure": "a calculated one from the Alexandria database"}, "ground_state": {"method": "r²SCAN+U", "program": "dft", "energy_above_hull_meV_per_atom": 92, "magnetic_order": "antiferromagnetic"}, "notes_on_the_results": {"notes": ["Among the atoms of Mn, Vzz lies along 2 different directions.", "By Löwdin's projections, Mn's d orbitals hold 5.09 electrons, and dxy + dx²−y² − (dxz + dyz)/2 − dz² is +0.42, with z along the axis of Vzz. These counts move charge from anions to cations, so they compare only between sites with like neighbours, and to about 0.03 electron. A positive imbalance makes Vzz more positive, but uneven p orbitals, which aren't counted, often outweigh it.", "The remaining notes are on the crystal's structure and ground state.", "The electrons with a U may settle in several states, and this is the lowest that a search found in this cell."]}, "run_times": {"this_property": ["r²SCAN+U single point with electric field gradients (36 atoms, 90 k-points, spin-polarised): 55 s on 16 vCPUs (AMD EPYC).", "r²SCAN+U single point (36 atoms, 90 k-points, spin-polarised): 86 s on 16 vCPUs (AMD EPYC).", "Together these used 38 vCPU-minutes."]}}